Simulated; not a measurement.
{"formula": "Ca2MnWN4", "space_group": "Pmn2_1", "property": "spontaneous polarisation and its reversal", "method": {"name": "r²SCAN, by the Berry phase along a path from a relaxed non-polar structure, at 0 K", "program": "The DFT code, with our own scripts for that structure, the path, the branch and the barrier", "known_error": "In our tests on 22 ferroelectric phases, the polarisation at 0 K was typically 28% from the one measured at finite temperature and usually too high, by half or more in all five with barriers under 5 meV per atom. At worst it was 6.6 times the measured one in SrBi₂Ta₂O₉ and 3.5 times in Sn₂P₂S₆, or 1.9 and 2.3 times other published values, which we took up only after seeing those misses. No measurement tests the barrier or the field."}, "notes": ["The polarisation is the change from the reference, a non-polar structure halfway to the reversed crystal, on the one branch that the Berry phase follows over 10 points of a path from there to the crystal, which are interpolated and not relaxed. It is the charge that this route carries, and one that moves other atoms, or turns whole molecules, can give another size or the opposite sign.", "The reference was relaxed with its symmetry held, and is given with its own axes, origin and order of sites.", "The shifts of the crystal's sites run from the reference to the crystal, and are measured from the mean of the N atoms.", "The reference is the top of the path. Another route could be easier.", "The ideal field comes from the path's steepest slope of the energy against the polarisation, with the whole crystal turning over at once. Real crystals switch at far lower fields, by moving the walls between domains, if they don't break down first.", "Of six far references that were found, DFT was given only the two that a learned potential, PET-OMat, chose after relaxing each itself. No value here is the potential's.", "References were sought only in the cell of the crystal's magnetic order. An antipolar order that needs a larger cell wasn't tried, and could lie far lower, even below the crystal.", "Beside a near reference, a far one is taken for the top of the polar well only where a firm path with a low barrier leads to it.", "The values leave out spin–orbit coupling.", "The remaining notes are on the crystal's structure and ground state.", "r²SCAN can choose the wrong magnetic order, or give one to a crystal that really has none."], "caution": "Some of these results are doubtful; see the notes after them.", "structure": {"cell": {"a": 7.095, "b": 6.337, "c": 5.435}, "sites": [["Ca", "4b", 0.2475, 0.1811, 0], ["Mn", "2a", 0, 0.3327, 0.4887], ["W", "2a", 0, 0.6608, 0.9772], ["N", "2a", 0, 0.3939, 0.119], ["N", "2a", 0, 0.628, 0.6397], ["N", "4b", 0.2266, 0.8079, 0.0504]], "relaxed_in": "r²SCAN", "starting_structure": "a calculated one from the Alexandria database"}, "values": {"spontaneous_polarisation_μC_per_cm2": 93.5, "switching_barrier_upper_bound_meV_per_atom": 148, "polar_well_depth_upper_bound_meV_per_atom": 148, "ideal_switching_field_upper_bound_MV_per_cm": 34.0, "its_components_along_the_axes_μC_per_cm2": {"c": -93.5}, "quanta_between_branches_μC_per_cm2": {"c": 35.6}, "shifts_along_the_polarisation_Å": {"Ca": 0.49, "Mn": 0.55, "W": 0.61, "N1": -0.16, "N2": -0.27, "N3": 0.21}, "reference_band_gap_eV": 0.87, "reference_energy_above_the_crystal_meV_per_atom": 148, "reference_structure": {"space_group": "Pmmn", "origin_choice": 2, "cell": {"a": 4.473, "b": 7.566, "c": 6.81}, "sites": [["Ca", "4e", 0.25, 0.5087, 0.1692], ["Mn", "2a", 0.25, 0.25, 0.6387], ["W", "2b", 0.25, 0.75, 0.6577], ["N", "2a", 0.25, 0.25, 0.3437], ["N", "2b", 0.25, 0.75, 0.3787], ["N", "4e", 0.25, 0.5353, 0.7979]]}}, "ground_state": {"method": "r²SCAN", "program": "dft", "energy_above_hull_meV_per_atom": 21, "magnetic_order": "antiferromagnetic"}, "notes_on_the_results": {"notes": ["The path has a gap at every point that was calculated.", "The search went on to far references, which take a large shear, or a shift of over 1.2 Å for some atom or 0.56 Å as a root mean square. Their paths' values are printed only for comparison, since a real crystal may well not switch by so long a route.", "A far one, in space group P2/c, lies 472 meV per atom above the crystal. Its unrelaxed path's barrier is 472 meV per atom, and it carries 129 μC/cm².", "A far one, in space group P-1, lies 116 meV per atom above the crystal. It gives no polarisation, since it came out with no gap, or one under 0.15 eV, which in a magnet may be a failing of the calculation.", "The remaining notes are on the crystal's structure and ground state.", "Without a U, the gap in r²SCAN of a compound with moments on an open d shell can be several times too narrow."]}, "run_times": {"this_property": ["r²SCAN relaxation, 6 runs (32 atoms, spin-polarised): from 24 s (45 k-points, 2 steps) to 96 s (3×3×3 k-mesh, 16 steps) on 16 vCPUs, summing to 4.1 min.", "r²SCAN single point, 3 runs (32 atoms, spin-polarised): from 32 s (96 k-points) to 54 s (245 k-points) on 16 vCPUs (AMD EPYC), summing to 2.0 min.", "r²SCAN single point with band energies, 5 runs (32 atoms, 96 k-points, spin-polarised): from 32 s (bands at 11 k-points) to 70 s (bands at 98 k-points) on 16 vCPUs (AMD EPYC), summing to 4.2 min.", "r²SCAN single point with Berry-phase polarisation, 22 runs (32 atoms, 3×3×3 k-mesh, spin-polarised): 11 to 41 s each on 16 vCPUs, summing to 6.1 min.", "The learned potential PET-OMat, screening of polarisation-switching paths (32 atoms, 6 paths): 33 s on 4 vCPUs (Intel Xeon).", "Together these used 4.4 vCPU-hours."]}}